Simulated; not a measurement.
{"series": "Wet etching by water, with 3 further water molecules: Si–SiH₃, with H or NH₂ on the centre", "what_changes": "the number of NH₂ groups on the centre", "about": "These values are gathered from the members' own records, and the series may have further members that aren't given here. A pair of members is compared in the methods that have both. The methods disagree on it if two put it in opposite orders, each by more than any stated margin, and it's otherwise too close to tell if one is within that margin. Signs are counted likewise. A percentage is null where the mean size is within the margin. Agreement between methods doesn't show that they're right.", "quantities": [{"quantity": "the free-energy barrier at 25 °C, in kJ/mol, as the largest rise from the separate reactants, their complex or an intermediate", "methods_and_checks": ["Each cluster is a free molecule, whose name gives the bond that breaks after a dash, or as atoms 1 and 2 of its SMILES, and one step's rate isn't a film's etch rate. The functionals' values are def2-TZVPD single points by PySCF 2.15.1, in SMD water unless another continuum is named, on B3LYP-D4's structures, which a learned potential proposed, and with B3LYP-D4's vibrations. Any CCSD(T) is Psi4 1.11's DLPNO, with MP2's correction to the basis limit and ωB97M-V's solvation. The separate reactants are the cluster alone, and the etchant with its waters, each at 1 mol/L but for water, which is pure. Every method's barrier is along the path whose top is the lowest found by ωB97M-V, though it may start from a minimum beside that path, and every method's highest free energy is on that same path, which needn't be the lowest by the other methods. These calculations missed their check against measurements. ωB97M-V's barriers are 13 kJ/mol (17%) off on average for molecules in water, and order 49 of 53 clearly different pairs rightly, but its differences are about as far off as the measured ones are large. Against films' etch rates it's 27 kJ/mol (30%) off for Si, Ge and their compounds, and 44 (54%) too low for metals' oxides. It orders only 24 of 35 clear pairs of films rightly, and wrongly makes nitride faster than silica in dilute HF, and Ge slower than Si in H₂O₂."], "members": [{"member": "SiH₃–SiH₃", "note": "Direct.", "ωB97M-V": 132.0, "PBE0-D3(BJ)": 127.3, "r²SCAN-D4": 124.6, "LC-ωPBE-D3(BJ)": 141.9, "CCSD(T)": 149.2, "ωB97M-V in C-PCM": 143.1}, {"member": "SiH₂(NH₂)–SiH₃", "note": "Associative.", "ωB97M-V": 71.7, "PBE0-D3(BJ)": 71.3, "r²SCAN-D4": 68.1, "LC-ωPBE-D3(BJ)": 85.0, "CCSD(T)": 84.5, "ωB97M-V in C-PCM": 77.1}, {"member": "SiH(NH₂)₂–SiH₃", "note": "Associative.", "ωB97M-V": 74.7, "PBE0-D3(BJ)": 65.1, "r²SCAN-D4": 58.0, "LC-ωPBE-D3(BJ)": 68.6, "CCSD(T)": 85.3, "ωB97M-V in C-PCM": 79.0}, {"member": "Si(NH₂)₃–SiH₃", "note": "Associative.", "ωB97M-V": 73.0, "PBE0-D3(BJ)": 70.2, "r²SCAN-D4": 72.2, "LC-ωPBE-D3(BJ)": 82.4, "CCSD(T)": 81.9, "ωB97M-V in C-PCM": 79.7}], "agreement": {"margin": 4.0, "all methods": {"on_each_member's_sign": {"agree": 4, "disagree": 0}, "on_each_pair's_order": {"agree": 3, "disagree": 0, "too_close_to_tell": 3}}, "PBE0-D3(BJ) against ωB97M-V": {"on_each_member's_sign": {"agree": 4, "disagree": 0}, "on_each_pair's_order": {"agree": 3, "disagree": 0, "too_close_to_tell": 3}, "mean_difference": -4.38, "mean_absolute_difference_as_percent_of_the_mean_size": 5.0, "mean_absolute_difference_in_changes_between_members_as_percent_of_their_mean_size": 16.2}, "r²SCAN-D4 against ωB97M-V": {"on_each_member's_sign": {"agree": 4, "disagree": 0}, "on_each_pair's_order": {"agree": 3, "disagree": 0, "too_close_to_tell": 3}, "mean_difference": -7.13, "mean_absolute_difference_as_percent_of_the_mean_size": 8.1, "mean_absolute_difference_in_changes_between_members_as_percent_of_their_mean_size": 28.2}, "LC-ωPBE-D3(BJ) against ωB97M-V": {"on_each_member's_sign": {"agree": 4, "disagree": 0}, "on_each_pair's_order": {"agree": 3, "disagree": 0, "too_close_to_tell": 3}, "mean_difference": 6.62, "mean_absolute_difference_as_percent_of_the_mean_size": 11.0, "mean_absolute_difference_in_changes_between_members_as_percent_of_their_mean_size": 32.1}, "CCSD(T) against ωB97M-V": {"on_each_member's_sign": {"agree": 4, "disagree": 0}, "on_each_pair's_order": {"agree": 3, "disagree": 0, "too_close_to_tell": 3}, "mean_difference": 12.4, "mean_absolute_difference_as_percent_of_the_mean_size": 14.1, "mean_absolute_difference_in_changes_between_members_as_percent_of_their_mean_size": 14.8}, "ωB97M-V in C-PCM against ωB97M-V": {"on_each_member's_sign": {"agree": 4, "disagree": 0}, "on_each_pair's_order": {"agree": 3, "disagree": 0, "too_close_to_tell": 3}, "mean_difference": 6.87, "mean_absolute_difference_as_percent_of_the_mean_size": 7.8, "mean_absolute_difference_in_changes_between_members_as_percent_of_their_mean_size": 11.9}}}, {"quantity": "the path's highest free energy above the separate reactants at 25 °C, in kJ/mol", "methods_and_checks": ["Each cluster is a free molecule, whose name gives the bond that breaks after a dash, or as atoms 1 and 2 of its SMILES, and one step's rate isn't a film's etch rate. The functionals' values are def2-TZVPD single points by PySCF 2.15.1, in SMD water unless another continuum is named, on B3LYP-D4's structures, which a learned potential proposed, and with B3LYP-D4's vibrations. Any CCSD(T) is Psi4 1.11's DLPNO, with MP2's correction to the basis limit and ωB97M-V's solvation. The separate reactants are the cluster alone, and the etchant with its waters, each at 1 mol/L but for water, which is pure. Every method's barrier is along the path whose top is the lowest found by ωB97M-V, though it may start from a minimum beside that path, and every method's highest free energy is on that same path, which needn't be the lowest by the other methods. These calculations missed their check against measurements. ωB97M-V's barriers are 13 kJ/mol (17%) off on average for molecules in water, and order 49 of 53 clearly different pairs rightly, but its differences are about as far off as the measured ones are large. Against films' etch rates it's 27 kJ/mol (30%) off for Si, Ge and their compounds, and 44 (54%) too low for metals' oxides. It orders only 24 of 35 clear pairs of films rightly, and wrongly makes nitride faster than silica in dilute HF, and Ge slower than Si in H₂O₂."], "members": [{"member": "SiH₃–SiH₃", "ωB97M-V": 132.0, "PBE0-D3(BJ)": 127.3, "r²SCAN-D4": 124.6, "LC-ωPBE-D3(BJ)": 141.9, "CCSD(T)": 149.2, "ωB97M-V in C-PCM": 143.1}, {"member": "SiH₂(NH₂)–SiH₃", "ωB97M-V": 71.7, "PBE0-D3(BJ)": 65.8, "r²SCAN-D4": 59.8, "LC-ωPBE-D3(BJ)": 74.1, "CCSD(T)": 84.5, "ωB97M-V in C-PCM": 77.1}, {"member": "SiH(NH₂)₂–SiH₃", "ωB97M-V": 74.7, "PBE0-D3(BJ)": 65.1, "r²SCAN-D4": 57.8, "LC-ωPBE-D3(BJ)": 68.6, "CCSD(T)": 85.3, "ωB97M-V in C-PCM": 79.0}, {"member": "Si(NH₂)₃–SiH₃", "ωB97M-V": 73.0, "PBE0-D3(BJ)": 70.2, "r²SCAN-D4": 63.9, "LC-ωPBE-D3(BJ)": 69.9, "CCSD(T)": 81.9, "ωB97M-V in C-PCM": 79.7}], "agreement": {"margin": 4.0, "all methods": {"on_each_member's_sign": {"agree": 4, "disagree": 0}, "on_each_pair's_order": {"agree": 3, "disagree": 1, "too_close_to_tell": 2}}, "PBE0-D3(BJ) against ωB97M-V": {"on_each_member's_sign": {"agree": 4, "disagree": 0}, "on_each_pair's_order": {"agree": 3, "disagree": 0, "too_close_to_tell": 3}, "mean_difference": -5.75, "mean_absolute_difference_as_percent_of_the_mean_size": 6.5, "mean_absolute_difference_in_changes_between_members_as_percent_of_their_mean_size": 11.8}, "r²SCAN-D4 against ωB97M-V": {"on_each_member's_sign": {"agree": 4, "disagree": 0}, "on_each_pair's_order": {"agree": 3, "disagree": 0, "too_close_to_tell": 3}, "mean_difference": -11.3, "mean_absolute_difference_as_percent_of_the_mean_size": 12.9, "mean_absolute_difference_in_changes_between_members_as_percent_of_their_mean_size": 17.1}, "LC-ωPBE-D3(BJ) against ωB97M-V": {"on_each_member's_sign": {"agree": 4, "disagree": 0}, "on_each_pair's_order": {"agree": 3, "disagree": 0, "too_close_to_tell": 3}, "mean_difference": 0.775, "mean_absolute_difference_as_percent_of_the_mean_size": 6.1, "mean_absolute_difference_in_changes_between_members_as_percent_of_their_mean_size": 29.3}, "CCSD(T) against ωB97M-V": {"on_each_member's_sign": {"agree": 4, "disagree": 0}, "on_each_pair's_order": {"agree": 3, "disagree": 0, "too_close_to_tell": 3}, "mean_difference": 12.4, "mean_absolute_difference_as_percent_of_the_mean_size": 14.1, "mean_absolute_difference_in_changes_between_members_as_percent_of_their_mean_size": 14.8}, "ωB97M-V in C-PCM against ωB97M-V": {"on_each_member's_sign": {"agree": 4, "disagree": 0}, "on_each_pair's_order": {"agree": 3, "disagree": 0, "too_close_to_tell": 3}, "mean_difference": 6.87, "mean_absolute_difference_as_percent_of_the_mean_size": 7.8, "mean_absolute_difference_in_changes_between_members_as_percent_of_their_mean_size": 11.9}}}, {"quantity": "the free energy of the whole reaction with the neutral reagent, between separate molecules with no explicit water at 25 °C, in kJ/mol", "methods_and_checks": ["Each cluster is a free molecule, whose name gives the bond that breaks after a dash, or as atoms 1 and 2 of its SMILES, and one step's rate isn't a film's etch rate. The functionals' values are def2-TZVPD single points by PySCF 2.15.1, in SMD water unless another continuum is named, on B3LYP-D4's structures, which a learned potential proposed, and with B3LYP-D4's vibrations. Any CCSD(T) is Psi4 1.11's DLPNO, with MP2's correction to the basis limit and ωB97M-V's solvation. The separate reactants are the cluster alone, and the etchant with its waters, each at 1 mol/L but for water, which is pure.", "Against eight measured equilibria, ωB97M-V's net reactions are 28 kJ/mol (109%) too favourable for the four in which HF replaces a borate's OH, and 6 (47%) off on average for the rest."], "members": [{"member": "SiH₃–SiH₃", "ωB97M-V": -83.8, "PBE0-D3(BJ)": -62.8, "r²SCAN-D4": -75.6, "LC-ωPBE-D3(BJ)": -70.0, "CCSD(T)": -78.4, "ωB97M-V in C-PCM": -87.9}, {"member": "SiH₂(NH₂)–SiH₃", "ωB97M-V": -116.6, "PBE0-D3(BJ)": -94.5, "r²SCAN-D4": -108.2, "LC-ωPBE-D3(BJ)": -102.4, "CCSD(T)": -110.8, "ωB97M-V in C-PCM": -120.3}, {"member": "SiH(NH₂)₂–SiH₃", "ωB97M-V": -126.0, "PBE0-D3(BJ)": -104.9, "r²SCAN-D4": -120.8, "LC-ωPBE-D3(BJ)": -111.6, "CCSD(T)": -120.7, "ωB97M-V in C-PCM": -129.6}, {"member": "Si(NH₂)₃–SiH₃", "ωB97M-V": -127.9, "PBE0-D3(BJ)": -106.2, "r²SCAN-D4": -121.4, "LC-ωPBE-D3(BJ)": -113.8, "CCSD(T)": -122.6, "ωB97M-V in C-PCM": -131.6}], "agreement": {"margin": 4.0, "all methods": {"on_each_member's_sign": {"agree": 4, "disagree": 0}, "on_each_pair's_order": {"agree": 5, "disagree": 0, "too_close_to_tell": 1}}, "PBE0-D3(BJ) against ωB97M-V": {"on_each_member's_sign": {"agree": 4, "disagree": 0}, "on_each_pair's_order": {"agree": 5, "disagree": 0, "too_close_to_tell": 1}, "mean_difference": 21.5, "mean_absolute_difference_as_percent_of_the_mean_size": 18.9, "mean_absolute_difference_in_changes_between_members_as_percent_of_their_mean_size": 2.8}, "r²SCAN-D4 against ωB97M-V": {"on_each_member's_sign": {"agree": 4, "disagree": 0}, "on_each_pair's_order": {"agree": 5, "disagree": 0, "too_close_to_tell": 1}, "mean_difference": 7.07, "mean_absolute_difference_as_percent_of_the_mean_size": 6.2, "mean_absolute_difference_in_changes_between_members_as_percent_of_their_mean_size": 8.0}, "LC-ωPBE-D3(BJ) against ωB97M-V": {"on_each_member's_sign": {"agree": 4, "disagree": 0}, "on_each_pair's_order": {"agree": 5, "disagree": 0, "too_close_to_tell": 1}, "mean_difference": 14.1, "mean_absolute_difference_as_percent_of_the_mean_size": 12.4, "mean_absolute_difference_in_changes_between_members_as_percent_of_their_mean_size": 1.3}, "CCSD(T) against ωB97M-V": {"on_each_member's_sign": {"agree": 4, "disagree": 0}, "on_each_pair's_order": {"agree": 5, "disagree": 0, "too_close_to_tell": 1}, "mean_difference": 5.45, "mean_absolute_difference_as_percent_of_the_mean_size": 4.8, "mean_absolute_difference_in_changes_between_members_as_percent_of_their_mean_size": 1.1}, "ωB97M-V in C-PCM against ωB97M-V": {"on_each_member's_sign": {"agree": 4, "disagree": 0}, "on_each_pair's_order": {"agree": 5, "disagree": 0, "too_close_to_tell": 1}, "mean_difference": -3.77, "mean_absolute_difference_as_percent_of_the_mean_size": 3.3, "mean_absolute_difference_in_changes_between_members_as_percent_of_their_mean_size": 1.1}}}]}